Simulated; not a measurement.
{"formula": "MgAl2O4", "space_group": "Fd-3m", "property": "a first look at the mean thermal expansion and, from orthorhombic up, each axis's", "method": {"name": "quasi-harmonic phonons in a learned potential, starting from the crystal as relaxed in r²SCAN", "program": "the learned potential PET-OMat", "settings": {"potential": "PET-OMat"}, "run_in": "PET-OMat", "by_quantity": ["bulk modulus: PET-OMat, Reuss's bound at 300 K, on a structure that the potential relaxed and DFT didn't", "Grüneisen parameter, linear thermal expansion: PET-OMat, quasi-harmonic to first order, on a structure that the potential relaxed and DFT didn't, at 300 K", "heat capacity: PET-OMat, quasi-harmonic to first order, at constant pressure, on a structure that the potential relaxed and DFT didn't, at 300 K", "mean linear thermal expansion: PET-OMat, quasi-harmonic to first order, on a structure that the potential relaxed and DFT didn't"], "in_general": "The potential, not DFT, relaxes the crystal, whose phonons are calculated with it pulled and pushed. Grüneisen's relation gives the expansion, at the volume of 0 K. A potential's phonons can change erratically with strain. Which axis expands most is often wrong. The potential gives the forces and stresses. Our own scripts relax the crystal and take its compliance and force constants by finite differences, phonopy interpolates those, and the scripts sum over the modes.", "caveats": ["This first-order formula was chosen here over the full quasi-harmonic one because it matched measured expansions better, and this crystal may have been among those compared."]}, "notes": ["Thermal expansion, quasi-harmonic to first order, in the learned potential PET-OMat, which learned PBE. The potential itself relaxed the crystal, to 9.75 Å³ per atom, and every value here is for that structure, which DFT didn't relax. The phonons are on a dense mesh, with the crystal pulled and pushed a little. It leaves out electrons, spins, defects, melting and other changes of phase, and any anharmonicity beyond the modes' shift with strain."], "values": {"mean_linear_thermal_expansion_at_300_K_by_a_learned_potential_in_10⁻⁶/K": 6.5, "mean_linear_thermal_expansion_from_300_to_1000_K_by_a_learned_potential_in_10⁻⁶/K": 8.6, "mean_Grüneisen_parameter_at_300_K_by_a_learned_potential": 1.18, "thermal_pressure_coefficient_at_300_K_by_a_learned_potential_in_MPa/K": 3.41, "Reuss_bulk_modulus_at_300_K_by_a_learned_potential_in_GPa": "173.5 (and 181.1 at 0 K without vibrations)", "heat_capacity_at_constant_pressure_at_300_K_by_a_learned_potential_in_J/(K·mol_of_atoms)": 17.2, "thermal_expansion_along_a_at_300_K_by_a_learned_potential_in_10⁻⁶/K": 6.5, "thermal_expansion_along_b_at_300_K_by_a_learned_potential_in_10⁻⁶/K": 6.5, "thermal_expansion_along_c_at_300_K_by_a_learned_potential_in_10⁻⁶/K": 6.5}, "structure": {"origin_choice": 2, "cell": {"a": 8.084}, "sites": [["Mg", "8a", 0.125, 0.125, 0.125], ["Al", "16d", 0.5, 0.5, 0.5], ["O", "32e", 0.2636, 0.2636, 0.2636]], "relaxed_in": "r²SCAN", "starting_structure": "a measured one from the Crystallography Open Database"}, "notes_on_the_results": {"notes": ["At 300 K the mean linear coefficient is 6.5 × 10⁻⁶/K. The mean coefficient is 1.0 at 100 K, 4.3 at 200 K, 7.7 at 400 K, 8.4 at 500 K, 9.0 at 700 K, 9.4 at 1000 K and 9.6 at 1300 K, and averages 8.6 from 300 to 1000 K. The modes and the stiffness are kept as at 0 K, so a real crystal's coefficient usually rises further when hot.", "At 300 K the coefficient is the mean Grüneisen parameter, 1.18, times the heat capacity, 2.89 J/(K cm³), over three times the bulk modulus, 175.1 GPa by Reuss's bound, all at the volume that zero-point motion gives at 0 K. The first two multiply to the thermal pressure coefficient, by which the pressure rises at fixed volume: 3.41 MPa/K.", "The lowest third of the modes, at 273 cm⁻¹ on average and with 37% of their kinetic energy on O, have a Grüneisen parameter of 0.78, and add 1.8 × 10⁻⁶/K to the mean coefficient. For the middle third (435 cm⁻¹, 58% on O) those are 1.57 and 3.0, and for the highest (631 cm⁻¹, 76% on O) 1.32 and 1.7.", "Zero-point motion changes the static crystal's volume by +1.00%, and warming to 300 K by a further +0.25%. That takes the bulk modulus from the static crystal's 181.1 GPa to 173.5. The heat capacity at 300 K is 17.1 J/(K·mol of atoms) at constant volume, and 17.2 at constant pressure."]}, "run_times": {"this_calculation": ["The learned potential PET-OMat, relaxation (14 atoms): 11 s on 4 vCPUs (AMD EPYC).", "The learned potential PET-OMat, relaxation, and quasi-harmonic phonons in supercells (14-atom unit cell): 60 s on 4 vCPUs (AMD EPYC).", "Together these used 4.7 vCPU-minutes."]}}